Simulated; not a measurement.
{"formula": "RbBaNpS4", "space_group": "I4mm", "property": "magnetic ground state among collinear orders", "method": {"name": "r²SCAN+rVV10", "program": "dft", "known_error": "On compounds of Ce, Yb and the actinides in our tests, it told rightly whether a magnet has a net moment or is an antiferromagnet in 29 of 41, and gave moments to 30 of 43 that have no magnetic order."}, "notes": ["The moments are spins alone, and a site's is that within a sphere whose radius is about 0.4 of its atom's shortest bond.", "A label such as S1 counts that element's sites, in the structure's order.", "The values with spin–orbit coupling rest on a further run, with no atom moved and the spins started along c. All the others leave it out. A small change in an actinide's spin doesn't show that the coupling matters little.", "A partly filled 5f shell has several states in r²SCAN, and a calculation can end in one that is up to 0.1 eV per atom above the lowest, with another gap and another ranking of the magnetic orders.", "The moments on neptunium are the spins alone, without the orbital moment, which opposes the spin and is usually as large or larger. The real moments on neptunium, and their order, may be quite different, or they may vanish.", "r²SCAN puts the filled 5f levels of neptunium too high and the empty ones too low, so the real gap may be much wider than r²SCAN's.", "The ground state's two gaps alone don't show whether spin–orbit coupling has inverted the bands.", "With spin–orbit coupling a gap in r²SCAN+rVV10 is usually too narrow, unless the bands are inverted, so it needn't be nearer the real one than the gap without."], "caution": "Some of these results are doubtful; see the notes after them.", "structure": {"cell": {"a": 5.196, "c": 15.75}, "sites": [["Rb", "2a", 0, 0, 0], ["Ba", "2a", 0, 0, 0.2776], ["Np", "2a", 0, 0, 0.6376], ["S", "2a", 0, 0, 0.4787], ["S", "2a", 0, 0, 0.7986], ["S", "4b", 0, 0.5, 0.1471]], "relaxed_in": "r²SCAN+rVV10", "starting_structure": "a calculated one from the Alexandria database"}, "values": {"magnetic_order": "antiferromagnetic", "kind_of_order_is_decided_in_this_method": false, "net_moment_μB_per_formula_unit": 0.0, "site_moments_μB": {"Np": [2.23, -2.23], "S1": [0.14, -0.14], "S2": [0.14, -0.14], "S3": [0.05, -0.05, 0.0]}, "with_spin_orbit": {"sizes_of_spin_moments_μB": {"Np": 2.1}}, "without_it_on_the_same_k_points": {"sizes_of_spin_moments_μB": {"Np": 2.23}}, "list_of_orders": [{"order": "the ground state's order (spins opposed in half of the Np–Np pairs at 5.15 Å and half at 8.74 Å)", "energy_meV_per_magnetic_atom": -57}, {"order": "spins opposed in none of the Np–Np pairs at 5.15 Å and all at 8.74 Å", "energy_meV_per_magnetic_atom": 0.0}, {"order": "parallel spins", "energy_meV_per_magnetic_atom": 0}, {"order": "spins opposed in all of the Np–Np pairs at 5.15 Å and half at 8.74 Å", "energy_meV_per_magnetic_atom": 27}]}, "ground_state": {"method": "r²SCAN+rVV10", "program": "dft", "energy_above_hull_meV_per_atom": 84}, "notes_on_the_results": {"notes": ["By their coarse meshes of k-points, the list's energies can be several meV off.", "The magnetic order is undecided, since the states that were compared may fill their orbitals differently. The values are for the one that ends lowest. Spins are opposed in half of the Np–Np pairs at 5.20 Å and in all at 7.35 Å. The spins form alternating (101) layers, 4.9 Å apart. The pairs that S bridges at over 140° are Np–S–Np at 5.20 Å (173°), half opposed.", "This is the lowest state found from seven collinear starts. The list's distances and energies, per Np, are from rougher runs with fewer k-points, on the structure to which parallel spins first relaxed. With the two compared states relaxed and with the full k-points, this state lies 84 meV per Np below parallel spins. The list leaves out the state without moments, which lies at +854. In the list, the states at −57, 0.0 and 0 are metals.", "The starting structure's symmetry leaves electrons in a partly filled degenerate level, which this order's lower symmetry splits. Parallel spins weren't found with it split alike, so the difference between the two isn't a coupling of spins alone.", "Spin–orbit coupling, which the search of orders leaves out, splits an f shell's levels by itself, so the real crystal may gain nothing by distorting.", "In its magnetic order, a distortion strains the crystal by up to 0.5% and shifts atoms by up to 0.02 Å, which is averaged out in the structure that is given."]}}